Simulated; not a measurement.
{"material": "amorphous SiO₂/largely crystalline HfO₂ with an oxide layer of 75% La and 25% Tl", "family": "dipole layers between amorphous silica and largely crystalline hafnia", "design": {"dopant": "Tl", "codopant": "La", "share": 75}, "added_cations_1e14_per_cm2": {"La": 5.44, "Tl": 1.81}, "method": "Learned potentials made this structure. NEP89 quenched the two films, and PET-MAD relaxed them, and then, with every mass set to 25 u, melted the middle of the stack at 5000 K, held it at 3200 K for 4.5 ps, cooled it to 1400 K in 9 ps and then to 100 K, and relaxed it. r²SCAN at 500 eV (PAW, Γ point, dipole correction) then relaxed it for up to 12 steps, towards 0.12 eV/Å. Atoms tagged 0 stayed where the potentials put them, and those tagged 2 moved as one body. The undoped stacks' and crystalline oxides' values were calculated beforehand in the DFT code, with the same PAW files. A threshold shift is the vacuum step of a blank, which is the same stack with a layer of HfO₂, less this stack's.", "check_against_measurements": "This method missed its check: for six elements, differences between mean shifts were 0.32 V off, where 0.25 was allowed and predicting no change gives 0.44. That supports a large change's direction, and not its size. The other quantities are unchecked. No measured shift was compared for Tl.", "limits": "There is no silicon channel, gate metal or fixed charge, and the layer was put at the interface by hand. The potentials have no explicit long-range electrostatics. PET-MAD's energies favour large dipoles more than r²SCAN's do, so it probably exaggerates differences between layers. The slab's free faces can set its gap. The melt's height is fixed by an assumed volume for each oxide, which the added thickness mostly repeats.", "note": "This is one small glass. Its step scatters from glass to glass by 0.6 to 1.2 V, depending on the layer, so only the mean of many is a prediction. A state's shares are as the DFT code divides it among the atoms, and another division would give other shares.", "zero_of_the_shifts": "The blank only adds HfO₂ to HfO₂, which should shift nothing, yet its vacuum step lies 0.26 ± 0.05 V from that of the stack with no layer, for an unknown cause. So the zero of these shifts is unsure by about that much, and those from the blank were mostly more negative than the measured ones.", "threshold_shift_of_all_cells_V": {"mean": -0.825, "standard_error": 0.069, "cells": 127, "mean_from_the_stack_with_no_layer": -0.556}, "r2SCAN": {"vacuum_step_hafnia_less_silica_eV": -0.907, "slab_gap_eV": 3.657, "highest_filled_state_shares": {"O": 0.63, "Si": 0.01, "Hf": 0.02, "Tl": 0.32, "La": 0.02}, "lowest_empty_state_shares": {"O": 0.31, "Si": 0.01, "Hf": 0.05, "Tl": 0.35, "La": 0.29}, "threshold_shift_V": -0.738, "largest_force_left_eV_per_angstrom": 0.05, "dopants": {"La": {"effective_coordination_number": 4.86, "oxygen_bond_angstrom": 2.394, "share_of_its_oxygens_on_Si": 0.46, "share_of_its_oxygens_on_Hf": 0.54}, "Tl": {"effective_coordination_number": 4.57, "oxygen_bond_angstrom": 2.677, "share_of_its_oxygens_on_Si": 0.27, "share_of_its_oxygens_on_Hf": 0.73}}, "Si_O_Si_bridges": 44, "oxygens_on_one_Si": 8, "O_O_bonds": 0}, "structure_from_the_learned_potentials": {"cell_angstrom": [10.5, 10.5, 30.0], "elements": "O O O O O O Si Si Si O O O Si O Si Si Si Si O O O O O Si O O O Si O O Si O O O Si O O O Si O O Si O O O O O Si Si O Si O O O O O Si O O Si O Si O Si Si Si O O Si O O O O Hf Hf O Hf Hf O O Hf O O O Hf O O O O O O O Hf O Hf O O O O O Hf Hf O O O Hf Hf Hf O Hf O Hf O O O Hf O Hf O O O O O Hf O O O O O Hf O O Hf O Hf O O O Hf O O Hf Hf O Tl La O La O O O La O La O O O La O La Tl O", "tags": "110011000000110100011000011101011011011011000001000010111000010101010111122221121222212121222121212221222112111121121212212111122212111111112212111111111111111111", "positions_angstrom": [[10.349, 5.186, 13.077], [5.519, 3.26, 12.027], [2.245, 6.961, 6.259], [9.739, 0.756, 5.472], [1.019, 0.909, 11.467], [7.2, 9.906, 10.231], [4.377, 3.445, 7.04], [8.325, 4.834, 6.821], [2.793, 5.748, 7.187], [3.972, 4.904, 6.408], [1.731, 2.239, 9.111], [9.006, 8.667, 5.8], [4.942, 10.422, 12.55], [5.813, 6.724, 12.498], [6.05, 4.673, 9.049], [7.688, 0.117, 11.602], [5.438, 9.182, 6.877], [8.047, 7.608, 6.597], [8.058, 1.578, 7.243], [3.641, 4.879, 10.81], [3.669, 7.396, 11.067], [2.16, 9.079, 8.01], [0.265, 2.458, 7.049], [9.608, 6.411, 8.832], [4.755, 3.789, 8.601], [7.049, 4.019, 10.138], [3.485, 6.683, 13.755], [0.272, 9.959, 11.622], [3.973, 8.956, 6.201], [7.629, 1.695, 11.28], [6.451, 1.424, 7.121], [9.173, 10.123, 11.947], [5.285, 4.789, 15.02], [10.213, 9.863, 7.68], [10.044, 3.669, 12.589], [0.295, 3.367, 11.135], [1.187, 9.284, 5.602], [5.593, 6.098, 9.655], [3.924, 3.701, 11.895], [9.506, 5.06, 7.933], [9.352, 6.212, 10.386], [3.843, 5.234, 14.518], [5.422, 9.258, 8.52], [1.712, 4.614, 7.659], [3.032, 2.526, 6.927], [6.487, 8.022, 6.47], [5.645, 2.652, 6.409], [3.994, 6.246, 9.973], [9.346, 2.083, 6.383], [3.34, 6.514, 8.5], [2.411, 8.58, 6.474], [6.914, 4.845, 7.668], [4.124, 0.889, 13.539], [8.411, 7.38, 8.206], [0.488, 9.324, 10.174], [9.734, 6.868, 16.502], [1.46, 2.299, 10.719], [0.404, 7.352, 8.603], [8.251, 6.157, 5.884], [1.647, 2.975, 7.681], [6.047, 0.08, 6.317], [4.397, 7.416, 12.551], [5.942, 1.275, 8.654], [7.074, 3.165, 11.505], [10.173, 9.781, 6.058], [5.785, 10.416, 9.579], [8.738, 3.546, 5.899], [4.804, 0.132, 10.887], [0.667, 8.96, 8.623], [8.305, 3.844, 12.39], [4.333, 8.966, 13.001], [2.904, 2.53, 11.443], [1.846, 7.34, 16.175], [2.082, 4.519, 22.995], [9.079, 4.513, 23.001], [0.33, 0.378, 22.704], [0.336, 7.103, 24.097], [8.008, 8.041, 15.693], [5.538, 9.691, 20.846], [7.333, 5.628, 22.716], [2.55, 6.039, 17.672], [7.333, 0.379, 22.71], [5.585, 5.959, 24.528], [0.315, 3.1, 22.512], [3.832, 1.85, 24.096], [9.148, 9.607, 20.892], [2.08, 0.71, 24.513], [0.358, 9.704, 18.695], [5.579, 3.147, 24.481], [6.825, 1.926, 19.49], [2.09, 8.403, 24.46], [3.849, 8.352, 22.508], [0.327, 1.851, 24.095], [3.918, 9.465, 18.732], [3.84, 7.105, 24.096], [0.908, 7.14, 18.673], [9.086, 8.4, 24.473], [8.953, 7.329, 19.789], [2.086, 5.963, 24.519], [2.074, 3.15, 24.462], [5.586, 9.765, 22.992], [8.986, 6.074, 18.23], [9.082, 0.705, 24.521], [3.835, 0.379, 22.702], [5.59, 8.401, 24.471], [7.273, 3.59, 20.358], [0.474, 8.576, 17.034], [5.585, 4.514, 23.004], [2.157, 4.172, 18.5], [3.728, 3.827, 19.945], [2.076, 4.378, 20.947], [3.955, 8.253, 20.341], [5.577, 0.704, 24.519], [4.352, 6.923, 17.1], [5.025, 0.78, 17.125], [7.33, 1.851, 24.103], [3.898, 1.89, 19.53], [9.081, 9.764, 22.994], [4.733, 4.328, 18.17], [9.088, 5.957, 24.525], [3.84, 3.1, 22.515], [9.117, 4.214, 20.872], [3.837, 5.627, 22.711], [0.25, 8.475, 20.278], [2.408, 2.073, 16.091], [5.513, 4.398, 20.836], [7.366, 4.906, 18.825], [9.073, 3.148, 24.479], [7.328, 3.098, 22.518], [2.084, 9.769, 22.988], [6.277, 8.826, 15.363], [0.332, 5.626, 22.71], [5.469, 0.481, 19.045], [3.573, 6.431, 19.486], [7.405, 8.665, 20.327], [0.514, 1.9, 19.47], [8.826, 7.471, 13.948], [2.815, 4.972, 15.766], [0.422, 3.717, 19.991], [7.258, 6.875, 17.265], [0.33, 8.35, 22.51], [7.338, 7.105, 24.103], [5.689, 6.106, 18.381], [7.339, 8.349, 22.513], [8.793, 0.949, 17.789], [1.791, 0.954, 14.179], [6.585, 10.35, 12.765], [2.089, 0.889, 18.241], [1.73, 9.954, 16.176], [3.391, 4.119, 13.367], [0.928, 9.23, 12.902], [0.672, 7.066, 14.077], [5.923, 7.29, 19.981], [4.281, 9.045, 16.154], [10.023, 4.446, 18.354], [9.326, 9.42, 16.197], [7.094, 9.758, 18.717], [4.521, 2.93, 16.272], [0.001, 2.521, 13.613], [8.014, 6.37, 12.117], [0.414, 3.734, 15.995], [2.116, 9.104, 20.801]]}, "structure_after_r2SCAN": {"cell_angstrom": [10.5, 10.5, 30.0], "elements": "O O O O O O Si Si Si O O O Si O Si Si Si Si O O O O O Si O O O Si O O Si O O O Si O O O Si O O Si O O O O O Si Si O Si O O O O O Si O O Si O Si O Si Si Si O O Si O O O O Hf Hf O Hf Hf O O Hf O O O Hf O O O O O O O Hf O Hf O O O O O Hf Hf O O O Hf Hf Hf O Hf O Hf O O O Hf O Hf O O O O O Hf O O O O O Hf O O Hf O Hf O O O Hf O O Hf Hf O Tl La O La O O O La O La O O O La O La Tl O", "tags": "110011000000110100011000011101011011011011000001000010111000010101010111122221121222212121222121212221222112111121121212212111122212111111112212111111111111111111", "positions_angstrom": [[10.371, 5.29, 13.008], [5.604, 3.267, 11.913], [2.245, 6.961, 6.259], [9.739, 0.756, 5.472], [1.123, 1.0, 11.454], [7.239, 9.933, 10.192], [4.377, 3.445, 7.04], [8.325, 4.834, 6.821], [2.793, 5.748, 7.187], [3.972, 4.904, 6.408], [1.731, 2.239, 9.111], [9.006, 8.667, 5.8], [5.05, 10.674, 12.468], [6.017, 7.219, 12.221], [6.05, 4.673, 9.049], [7.796, 0.244, 11.478], [5.438, 9.182, 6.877], [8.047, 7.608, 6.597], [8.058, 1.578, 7.243], [3.757, 5.057, 10.85], [3.795, 7.66, 10.862], [2.16, 9.079, 8.01], [0.265, 2.458, 7.049], [9.608, 6.411, 8.832], [4.755, 3.789, 8.601], [7.119, 4.124, 10.113], [3.644, 6.861, 13.385], [0.362, 10.064, 11.599], [3.973, 8.956, 6.201], [7.783, 1.789, 11.011], [6.451, 1.424, 7.121], [9.265, 10.271, 11.893], [5.689, 5.211, 14.53], [10.213, 9.863, 7.68], [10.1, 3.764, 12.558], [0.334, 3.45, 11.098], [1.187, 9.284, 5.602], [5.642, 6.147, 9.554], [4.033, 3.804, 11.848], [9.506, 5.06, 7.933], [9.35, 6.218, 10.383], [4.17, 5.552, 14.222], [5.422, 9.258, 8.52], [1.712, 4.614, 7.659], [3.032, 2.526, 6.927], [6.487, 8.022, 6.47], [5.645, 2.652, 6.409], [4.081, 6.374, 9.924], [9.346, 2.083, 6.383], [3.34, 6.514, 8.5], [2.411, 8.58, 6.474], [6.914, 4.845, 7.668], [4.292, 1.143, 13.491], [8.411, 7.38, 8.206], [0.528, 9.384, 10.158], [10.22, 7.431, 16.22], [1.504, 2.39, 10.71], [0.404, 7.352, 8.603], [8.251, 6.157, 5.884], [1.647, 2.975, 7.681], [6.047, 0.08, 6.317], [4.544, 7.745, 12.319], [5.942, 1.275, 8.654], [7.179, 3.201, 11.42], [10.173, 9.781, 6.058], [5.813, 10.423, 9.558], [8.738, 3.546, 5.899], [4.828, 0.245, 10.826], [0.667, 8.96, 8.623], [8.365, 3.828, 12.383], [4.434, 9.229, 12.954], [2.947, 2.689, 11.416], [2.287, 7.789, 15.828], [2.649, 5.305, 22.596], [9.646, 5.299, 22.603], [0.898, 1.163, 22.305], [0.903, 7.888, 23.698], [8.506, 8.663, 15.421], [6.12, 10.424, 20.459], [7.901, 6.414, 22.318], [3.096, 6.631, 17.356], [7.901, 1.165, 22.312], [6.152, 6.745, 24.129], [0.882, 3.885, 22.114], [4.399, 2.635, 23.698], [9.706, 10.321, 20.511], [2.648, 1.495, 24.115], [0.772, 10.318, 18.32], [6.146, 3.933, 24.082], [7.444, 2.59, 19.119], [2.658, 9.188, 24.061], [4.417, 9.137, 22.109], [0.894, 2.637, 23.697], [4.542, 10.115, 18.358], [4.408, 7.89, 23.697], [1.484, 7.786, 18.386], [9.653, 9.186, 24.075], [9.504, 7.997, 19.459], [2.654, 6.748, 24.121], [2.641, 3.935, 24.064], [6.153, 10.55, 22.593], [9.484, 6.68, 17.949], [9.649, 1.49, 24.122], [4.402, 1.165, 22.303], [6.158, 9.187, 24.072], [7.842, 4.259, 19.988], [1.008, 9.109, 16.704], [6.152, 5.299, 22.605], [2.697, 4.773, 18.219], [4.289, 4.458, 19.637], [2.643, 5.127, 20.585], [4.533, 8.95, 19.975], [6.144, 1.49, 24.12], [4.881, 7.517, 16.732], [5.648, 1.402, 16.754], [7.897, 2.636, 23.705], [4.507, 2.534, 19.156], [9.648, 10.549, 22.596], [5.224, 4.995, 17.854], [9.656, 6.743, 24.126], [4.407, 3.886, 22.116], [9.66, 4.992, 20.475], [4.405, 6.412, 22.313], [0.797, 9.145, 19.927], [2.759, 2.538, 15.962], [6.092, 5.115, 20.441], [7.865, 5.529, 18.429], [9.64, 3.933, 24.08], [7.895, 3.883, 22.12], [2.651, 10.554, 22.589], [6.842, 9.524, 15.09], [0.899, 6.411, 22.312], [6.084, 1.147, 18.669], [4.144, 7.131, 19.142], [7.986, 9.353, 19.95], [1.055, 2.548, 19.252], [9.078, 7.746, 13.757], [3.31, 5.428, 15.59], [0.994, 4.385, 19.675], [7.766, 7.571, 17.011], [0.897, 9.136, 22.112], [7.905, 7.89, 23.704], [6.188, 6.767, 18.086], [7.907, 9.134, 22.114], [9.402, 1.58, 17.424], [1.974, 1.284, 14.126], [6.679, 10.672, 12.647], [2.604, 1.382, 18.104], [2.364, 10.429, 16.026], [3.594, 4.249, 13.343], [1.058, 9.336, 12.843], [0.905, 7.207, 13.906], [6.472, 8.003, 19.651], [4.809, 9.687, 15.816], [10.579, 5.08, 18.016], [9.977, 9.985, 15.716], [7.709, 10.432, 18.326], [4.895, 3.453, 16.07], [0.099, 2.662, 13.602], [8.094, 6.382, 12.21], [0.909, 4.227, 15.808], [2.673, 9.895, 20.362]]}, "run_times": ["melt and quench of 2 cells with the learned potential PET-MAD, 64 runs (162 atoms): 4,202 to 8,250 s each on 4 vCPUs (AMD EPYC).", "r²SCAN relaxation, 127 runs (162 atoms): 141 to 1,299 s each on 16 vCPUs (AMD EPYC, Intel Xeon).", "HSE06 single point, 4 runs (162 atoms): 503 to 770 s each on 16 vCPUs (AMD EPYC, Intel Xeon)."]}